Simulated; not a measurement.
{"formula": "Ba6RhSe2I3", "space_group": "C2/m", "property": "band gap", "method": {"name": "HSE06, without phonons or spin–orbit coupling", "program": "dft", "known_error": "In our tests HSE06 left no gap in two magnets that are measured to have one of about 1 eV or more."}, "notes": ["The calculation keeps the crystal's symmetry, so it could miss a gap that needs orbitals or charges to order, or atoms to pair.", "An atomic sphere holds only a third to three quarters of a 4d or 5d ion's spin.", "The remaining notes are on the crystal's structure and ground state.", "r²SCAN+rVV10 can give a metal moments that are too large, or that the real one lacks, and can choose the wrong order."], "caution": "The crystal's structure or ground state is in some doubt; see the notes after the results.", "structure": {"cell": {"a": 8.215, "b": 14.083, "c": 8.656, "beta": 109.02}, "sites": [["Ba", "4i", 0.256, 0, 0.7871], ["Ba", "8j", 0.2219, 0.1538, 0.2015], ["Rh", "2a", 0, 0, 0], ["Se", "4g", 0, 0.3314, 0], ["I", "2d", 0, 0.5, 0.5], ["I", "4h", 0, 0.1749, 0.5]], "relaxed_in": "r²SCAN+rVV10", "starting_structure": "a calculated one from the Alexandria database"}, "values": {"band_gap_eV": 0.0, "sizes_of_the_largest_moments_within_atomic_spheres_μB": {"Rh": 0.14}}, "ground_state": {"method": "r²SCAN+rVV10", "program": "dft", "energy_above_hull_meV_per_atom": 8, "band_gap_eV": 0.0, "band_gap_with_spin_orbit_eV": 0.0, "magnetic_order": "ferromagnetic", "kind_of_order_is_decided_in_this_method": false}, "notes_on_the_results": {"notes": ["It isn't counted as a half-metal in HSE06: the minority spin has a gap of 1.61 eV, but the Fermi level lies at or beyond its upper edge.", "The remaining notes are on the crystal's structure and ground state.", "The magnetic order is undecided, since a rougher run with opposed spins, which are slight within the atomic spheres, ended near or below parallel spins and wasn't followed up."]}, "run_times": {"this_property": ["HSE06 single point with band energies (12 atoms, 36 k-points, bands at 10 k-points, spin-polarised): 35 s on 32 vCPUs (AMD EPYC).", "PBEsol+U single point (12 atoms, 6 k-points, spin-polarised): 10 s on 4 vCPUs (AMD EPYC).", "HSE06 single point (12 atoms, 36 k-points, spin-polarised): 27 s on 32 vCPUs (AMD EPYC).", "Together these used 34 vCPU-minutes."]}}